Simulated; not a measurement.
{"formula": "Ni2S", "space_group": "Cmc2_1", "property": "plasma frequency and Fermi velocity", "method": {"name": "r²SCAN", "program": "The DFT code and BoltzTraP2 26.3.1", "known_error": "In our tests on 28 metals, its plasma frequencies missed the measured ones by 13% in the median and were mostly too high, most of all in the magnets Fe and FeSn, at 1.7 and 2.6 times the measured."}, "notes": ["BoltzTraP2 interpolated the bands from 1089 irreducible k-points. The sums over the Fermi surface are at 300 K, without spin–orbit coupling. The plasma frequency is Drude's, unscreened. All electrons are taken to have one mean free path λ, which isn't calculated. Correlations that make electrons heavier are left out."], "structure": {"cell": {"a": 3.279, "b": 11.65, "c": 4.057}, "sites": [["Ni", "4a", 0, 0.0638, 0], ["Ni", "4a", 0, 0.2803, 0.2151], ["S", "4a", 0, 0.1235, 0.5032]], "relaxed_in": "r²SCAN", "starting_structure": "a calculated one from the Alexandria database"}, "values": {"plasma_frequency_eV": 2.97, "rms_fermi_velocity_1e5_m_per_s": 2.73, "resistivity_times_mean_free_path_1e-16_ohm_m2": 17.1, "lowest_plasma_frequency_eV": 2.47, "highest_plasma_frequency_eV": 3.71, "resistivity_times_mean_free_path_along_best_axis_1e-16_ohm_m2": 11.8, "resistivity_times_mean_free_path_along_worst_axis_1e-16_ohm_m2": 23.1}, "ground_state": {"method": "r²SCAN", "program": "dft", "energy_above_hull_meV_per_atom": 71, "magnetic_order": "none"}, "notes_on_the_results": {"notes": ["The plasma frequency is 3.71 eV along c, 2.56 along b and 2.47 along a, with a root mean square of 2.97. On their own k-mesh, these sums have 0.59 states per eV and atom at the Fermi level.", "The resistivity times λ is 11.8 × 10⁻¹⁶ Ω m² along c, 21.1 along a and 23.1 along b, with a harmonic mean of 17.1."]}, "run_times": {"this_property": ["r²SCAN single point with band energies, 3 runs (6 atoms, 576 k-points): from 24 s (bands at 168 k-points) to 36 s (bands at 320 k-points) on 4 vCPUs (AMD EPYC), summing to 84 s.", "r²SCAN single point with band energies, 2 runs (6 atoms, 576 k-points): 6 s (bands at 428 k-points) and 23 s (bands at 1,089 k-points) on 16 vCPUs.", "BoltzTraP2, band interpolation and Boltzmann transport, 3 runs (6 atoms, 4 bands): from 3 s (168 irreducible k-points) to 8 s (1,089 irreducible k-points) on 4 vCPUs (Intel Xeon), summing to 15 s.", "Together these used 14 vCPU-minutes."]}}